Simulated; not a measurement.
{"film": "amorphous In–Ga–Zn oxide (In:Ga:Zn = 4:2:3)", "defect": "one added H", "method": "Plane-wave PAW DFT in VASP 6.6.1, with the potentials In_d, Ga_d_GW, Zn, O and H, at 450 eV, in a periodic amorphous cell of about 72 metal atoms, made self-consistent at the one k-point (¼, ¼, ¼). Each run begins with a rough one in PBEsol, which in a charged cell gives a BRMIX warning, as it starts from neutral atoms. Every run is a single point at a structure that r²SCAN relaxed in our DFT code, in a cell that a learned potential had quenched. A defect's structure is a minimum from a search about one site. It needn't be the lowest there, nor its charge the stable one. The cell has one defect for about 100 O, and a uniform background cancels any charge. Its O are matched to the perfect film's by the least movement, which also names any vacant site, and a distance from the defect is from the nearest of that site and its H. The O K edge is the absorption of X-rays by one O's 1s electron, in the dipole approximation, as the mean of three polarisations. The cell is made self-consistent, without spin, with a whole 1s electron or half of one taken from that O and from the cell, in the meta-GGA r²SCAN or LAK. With that density held, the empty levels are found at four special k-points. A line's energy is its level, plus the cost in total energy of the whole hole in the same functional, plus one constant for each method, which puts crystalline ZnO's highest peak at 537.6 eV, the median of seven published spectra, which span 1.1 eV. Lines are Gaussians, 1 eV wide at half height, and there are no vibrations or excitations of a second electron. Everything is for 528 to 548 eV. The edge is where the cross-section first reaches 0.25 Mb, the mean energy is weighted by it, and a peak is a maximum that stands out by 3% of the highest. An initial-state shift is the depth of r²SCAN's 1s level with no hole, less the mean in the perfect cell. For that, the levels of the half of the atoms that lie furthest from the defect are aligned with the perfect cell's. The O is the hydroxyl's, or at a vacancy the one within 4 Å whose level the vacancy changes most, up or down. It's compared with the O at the same site of the perfect film. A film's spectrum would be the mean over all its O. The initial-state shifts aren't corrected for the charged defect's periodic images or background. In, Ga and Zn count as bonded to O within 2.65, 2.35 and 2.5 Å, and to H within 2.45, 2.2 and 2.25, and H to O within 1.3.", "film's_making": "The film is modelled by 6 cubic, periodic and stoichiometric cells of 168 atoms, with no surface and no hydrogen of their own. A learned potential cooled each from a melt, at 10 K/ps from 1,900 to 700 K, at no pressure. 2 more of this film's cells were dropped for beginning to crystallise. r²SCAN relaxed the cells to zero pressure, though a cube keeps a shear stress of about 1 GPa, and aged them: it put a vacancy (neutral, and +2) or a proton at each O, or a hydride beside each metal atom, relaxed, undid that and relaxed again, and kept any form that was over 0.04 eV lower with no O–O or metal–metal bond. A wider search can still find lower ones. A sputtered or ALD film isn't made so, and its structure may differ.", "known_errors": "At three sites in r²SCAN with a whole hole, a 3×3×3 mesh in place of the four k-points changed the cross-section by 1% on average, and moved the edge and peaks by at most 0.1 eV, though a faint peak can come or go. No larger cell was tried, and no second code has repeated a spectrum.", "lab_check": "Six measured peaks of crystalline β-Ga₂O₃, In₂O₃ and Mg(OH)₂ were compared with our nearest ones. On the scale that we had fixed beforehand, from the highest peaks of ZnO and MgO, r²SCAN's with a whole hole were 1.0 eV off on average, or 30% of the peaks' spacing, which misses our bar of 15%. That matched different peaks of MgO, so after seeing the spectra we set the scale here on ZnO alone. On it the miss is 0.5 eV (15%) with a whole hole in either functional, which is no fresh test. Half a hole does as well on the oxides, but gives no separate first peak in the hydroxide. The heights weren't checked, and we found no measured spectrum of a film like these or of a defect.", "series": "O K edges: added H atoms in amorphous In–Ga–Zn oxide (In:Ga:Zn = 4:2:3)", "cell": {"name": "cell 1, site 167", "atoms_with_no_defect": "In32 Ga16 Zn24 O96", "side_Å": 12.83, "film's_density_g/cm³": 6.04}, "charge": "+1", "hydrogen_is": "a hydroxyl", "atoms_within_4_Å_of_the_defect_or_described_below,_by_their_numbers_in_this_cell,_xyz_in_Å": "H 168: 0.00 0.00 0.00; O 111: -0.94 0.25 -0.01; O 105: 2.04 0.04 1.54; O 128: 1.03 2.43 0.18; In 30: -1.02 2.40 -0.56; Ga 38: 1.17 1.62 1.81; In 8: -2.10 -1.22 -1.33; O 125: -0.12 -1.61 2.25; In 27: -1.89 -0.11 2.12; O 96: 2.40 -0.45 -1.68; O 140: -0.01 1.76 -2.44; O 167: -0.40 1.24 2.71; Ga 41: -0.10 -2.99 1.03; O 107: -1.15 -2.93 -0.43; O 75: -0.76 -1.16 -2.90; Zn 55: 1.14 -1.27 -2.73; In 6: 2.20 1.62 -1.73; O 99: -3.25 -1.00 0.48; Ga 33: 1.61 -1.17 2.86; O 108: -3.18 2.25 -0.63", "O": "atom 111", "is": "a hydroxyl's O", "neighbours_(and_how_many_O_each_metal_has)": "In at 2.22 Å (6 O), In at 2.29 Å (6 O), In at 2.36 Å (7 O); H at 0.971 Å", "from_the_defect_Å": 0.97, "in_the_perfect_film": "In at 2.10 Å (6 O), In at 2.12 Å (6 O), In at 2.13 Å (6 O)", "moved_from_there_Å": 0.32, "initial-state_shift_in_r²SCAN_eV": 1.19, "of_which_the_change_from_the_perfect_film_eV": 1.56, "absorption_in_the_perfect_film": {"cross-section_in_Mb_at_every_0.5_eV_from_528_eV": {"r²SCAN, whole hole": "0.00 0.00 0.00 0.00 0.01 0.04 0.12 0.26 0.48 0.86 1.11 0.99 0.77 0.56 0.47 0.50 0.58 0.70 0.80 0.84 0.85 0.88 0.81 0.67 0.55 0.44 0.38 0.34 0.30 0.26 0.23 0.23 0.23 0.23 0.25 0.27 0.31 0.37 0.37 0.35 0.35", "r²SCAN, half a hole": "0.00 0.00 0.00 0.01 0.04 0.09 0.17 0.28 0.50 0.83 1.08 1.11 0.85 0.60 0.55 0.58 0.67 0.79 0.88 0.95 1.07 1.13 1.05 0.91 0.75 0.61 0.51 0.45 0.37 0.31 0.29 0.28 0.27 0.28 0.29 0.32 0.38 0.40 0.37 0.37 0.40", "LAK, whole hole": "0.00 0.00 0.00 0.00 0.01 0.04 0.12 0.25 0.47 0.85 1.08 0.97 0.78 0.58 0.48 0.49 0.57 0.69 0.78 0.81 0.82 0.84 0.76 0.62 0.51 0.42 0.37 0.34 0.31 0.26 0.23 0.23 0.23 0.23 0.25 0.27 0.31 0.37 0.37 0.34 0.35"}, "peaks_in_eV_(and_Mb)": {"r²SCAN, whole hole": "533.0 (1.11), 538.4 (0.88)", "r²SCAN, half a hole": "533.3 (1.14), 538.4 (1.13), 546.3 (0.40)", "LAK, whole hole": "533.0 (1.08), 538.4 (0.84)"}, "edge_eV": {"r²SCAN, whole hole": 531.48, "r²SCAN, half a hole": 531.38, "LAK, whole hole": 531.49}, "mean_energy_eV": {"r²SCAN, whole hole": 538.05, "r²SCAN, half a hole": 538.17, "LAK, whole hole": 538.04}}, "absorption_with_the_defect": {"cross-section_in_Mb_at_every_0.5_eV_from_528_eV": {"r²SCAN, whole hole": "0.00 0.00 0.00 0.00 0.00 0.00 0.00 0.00 0.01 0.03 0.08 0.21 0.49 1.14 1.81 1.66 1.17 0.87 0.61 0.49 0.58 0.75 0.85 0.84 0.81 0.81 0.77 0.61 0.43 0.34 0.32 0.31 0.32 0.33 0.29 0.29 0.32 0.34 0.36 0.38 0.39", "r²SCAN, half a hole": "0.00 0.00 0.00 0.00 0.00 0.00 0.00 0.00 0.01 0.04 0.09 0.17 0.31 0.61 0.99 1.24 1.26 1.12 0.84 0.69 0.76 0.93 1.03 1.04 1.07 1.14 1.05 0.80 0.60 0.50 0.42 0.40 0.41 0.38 0.34 0.34 0.34 0.35 0.38 0.42 0.47", "LAK, whole hole": "0.00 0.00 0.00 0.00 0.00 0.00 0.00 0.00 0.01 0.04 0.11 0.24 0.55 1.21 1.77 1.58 1.12 0.87 0.64 0.47 0.51 0.65 0.79 0.83 0.80 0.78 0.75 0.63 0.46 0.34 0.31 0.31 0.31 0.33 0.30 0.29 0.31 0.34 0.35 0.36 0.37"}, "peaks_in_eV_(and_Mb)": {"r²SCAN, whole hole": "535.1 (1.85), 539.2 (0.86)", "r²SCAN, half a hole": "535.7 (1.28), 540.5 (1.14)", "LAK, whole hole": "535.1 (1.79), 539.4 (0.83)"}, "edge_eV": {"r²SCAN, whole hole": 533.61, "r²SCAN, half a hole": 533.84, "LAK, whole hole": 533.51}, "mean_energy_eV": {"r²SCAN, whole hole": 538.97, "r²SCAN, half a hole": 539.59, "LAK, whole hole": 538.92}}, "change_from_the_perfect_film_eV": {"edge": {"r²SCAN, whole hole": 2.13, "r²SCAN, half a hole": 2.46, "LAK, whole hole": 2.03}, "mean energy": {"r²SCAN, whole hole": 0.93, "r²SCAN, half a hole": 1.41, "LAK, whole hole": 0.88}}, "run_times": ["r²SCAN ground state, with core levels and field gradients, in VASP, 2 runs (168 to 169 atoms): 425 to 525 s each on 16 vCPUs (Intel Xeon).", "r²SCAN single point with a core hole, and its absorption at that density, in VASP, 2 runs (168 to 169 atoms): 1,541 to 3,050 s each on 16 vCPUs (AMD EPYC, Intel Xeon).", "r²SCAN single point with half a core hole, and its absorption at that density, in VASP, 2 runs (168 to 169 atoms): 2,148 to 2,811 s each on 16 vCPUs (AMD EPYC).", "LAK single point with a core hole, and its absorption at that density, in VASP, 2 runs (168 to 169 atoms): 1,866 to 1,873 s each on 16 vCPUs (Intel Xeon).", "LAK ground state, with core levels and field gradients, in VASP, 2 runs (168 to 169 atoms): 503 to 596 s each on 16 vCPUs (Intel Xeon)."]}